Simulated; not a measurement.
{"formula": "Sc2O2S", "space_group": "P6_3/mmc", "property": "point defect", "of": {"defect": "interstitial S"}, "method": {"name": "HSE06 supercell at one k-point, with the atoms held where r²SCAN left them after a search in PBEsol, and corrected for its size", "program": "VASP 6.6.1, with our DFT code for the band gap and the permittivities, and pydefect 0.10.1 for the correction", "known_error": "This sort of defect wasn't checked systematically, but donors' levels deeper than 0.1 eV were 0.3 eV from measured ones on average, and anion vacancies' 0.5 eV."}, "notes": ["Charges from +2 to −2 were calculated, in a supercell of 90 atoms whose images lie 10.6 Å apart. There, at one mean-value k-point, away from Γ, VASP relaxed 22 defect structures with PBEsol, and then, with r²SCAN, the best at each charge that the defect held. A relaxation stops, often at its first step in the second functional, once it is predicted to gain under 4 meV more in the first or 8 meV in the second, and that gain is counted. One that runs out of steps may have up to 50 meV left. The size correction (after Kumagai and Oba) uses a static permittivity of 15.2 to 19.6 by axis.", "VASP then ran HSE06 on six of the defect's structures and on the perfect cell, with the atoms held. Those are the states that were stable in r²SCAN or might become so, and the hybrid hasn't tested any other charge. The valence-band top is the perfect cell's highest level, moved by r²SCAN's step from its k-point to the true top, and the gap of 3.2 eV is HSE06's by our DFT code.", "Each charge's spin was chosen at a k-point that splits degenerate levels, and in PBEsol unless another came close there, so a higher one may be the true one. Only its likeliest places were calculated, so a lower one may have been missed. Only the nearest neighbours are listed, so longer bonds may be left out.", "The remaining notes are on the crystal's structure and ground state.", "The gap in r²SCAN is typically 20 to 30% too narrow, by our tests."], "caution": "Some of these results are doubtful; see the notes after them.", "structure": {"cell": {"a": 3.528, "c": 12.543}, "sites": [["Sc", "4f", "1/3", "2/3", 0.1065], ["O", "4f", "1/3", "2/3", 0.5652], ["S", "2b", 0, 0, 0.25]], "relaxed_in": "r²SCAN", "starting_structure": "a measured one from the Crystallography Open Database"}, "values": {"host_band_gap_eV": 3.18, "stable_charges": [2, 1, 0, -2], "transition_levels": [{"charges": "+2/+1", "above_valence_band_eV": 0.56, "below_conduction_band_eV": 2.62}, {"charges": "+1/0", "above_valence_band_eV": 0.72, "below_conduction_band_eV": 2.46}, {"charges": "0/-2", "above_valence_band_eV": 2.51, "below_conduction_band_eV": 0.67}]}, "ground_state": {"method": "r²SCAN", "program": "our DFT code", "energy_above_hull_meV_per_atom": 0, "magnetic_order": "none"}, "notes_on_the_results": {"notes": ["As the Fermi level rises through the gap, the defect's charge goes from +2 to +1, then 0, then −2. (+2/+1) lies 0.56 eV above the valence-band top and 2.62 eV below the conduction-band bottom. (+1/0) lies 0.72 eV above the valence-band top and 2.46 eV below the conduction-band bottom. (0/−2) lies 2.51 eV above the valence-band top and 0.67 eV below the conduction-band bottom. It takes more than one electron at once (negative U), and there the charge −1 lies 1.40 eV higher.", "Counting from the valence-band top, the study from r²SCAN's energies, in the same gap, has (+2/+1) at 0.52 eV; (+1/0) at 0.72 eV; (0/−2) at 2.32 eV.", "At a charge of −2, it has 6 Sc at 2.43 Å and 6 O at 2.46 Å. At a charge of 0, it has 1 S at 2.00 Å and 2 Sc at 2.42 Å, and one S atom has moved 1.0 Å away from it. At a charge of +1, with one unpaired electron and 55% of the atoms' spin on two S, it has 1 S at 1.96 Å, and one S atom has moved 0.9 Å away from it. At a charge of +2, it has 1 S at 1.97 Å and 2 Sc at 2.36 Å.", "The charge +1 is stable by only 0.08 eV, which is within this method's error, so it may not be stable at all. HSE06 often makes so wide a gap too narrow, by a few tenths of an eV or, in the widest, by over 2 eV, so levels may lie further from one edge or both than is given, and one just inside the true gap may be missed."]}, "run_times": {"this_property": ["Our DFT code, r²SCAN single point (10 atoms, 98 k-points): 7 s on 4 vCPUs (AMD EPYC).", "Our DFT code, HSE06 single point with band energies (10 atoms, 98 k-points, bands at 1 k-point): 37 s on 16 vCPUs (AMD EPYC).", "Our DFT code, r²SCAN single point with band energies (10 atoms, 192 k-points, bands at 4 k-points): 7 s on 4 vCPUs (AMD EPYC).", "Our DFT code, r²SCAN DFPT Γ-point phonons, permittivity and Born charges with their ground state (10 atoms, 98 k-points, further k-points of its own for the field's response): 21 s on 16 vCPUs (AMD EPYC).", "pydefect, finite-size charge corrections, 29 runs: 2 to 4 s each on 4 vCPUs, summing to 62 s.", "Its runs, timed or not, include those on the perfect crystal, and the semilocal search for the defect's structures."]}}